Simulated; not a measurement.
{"formula": "Fe14AlSi", "space_group": "P4/mmm", "property": "relaxed structure and formation energy", "method": {"name": "r²SCAN", "program": "dft", "known_error": "On magnetic metals in our tests, it missed measured formation enthalpies by 0.08 eV per atom and volumes by 2% on average. Its competing phases and elements may have used one too. Put on one zero, their energies agreed within 0.13 meV per atom in nine of ten, but about one magnetic run in fifty ended in another state."}, "notes": ["A learned potential took the relaxation's first steps, and DFT finished it. No distortion of lower symmetry was looked for, except any that an order of spins or orbitals brings, so the crystal may be unstable against one.", "The hull is built from a list of measured and predicted phases of these elements, in the same method. Most of those were relaxed by a learned potential and then loosely by DFT, which in a few left the potential's cell as it was.", "In our tests the cohesive energies of 22 transition metals missed by 0.4 eV per atom on average, and a compound carries its elements' errors in proportion.", "The states at the Fermi level are averaged over about 0.1 eV.", "A label such as Fe1 counts that element's sites, in the structure's order.", "The formation energy is relative to ferromagnetic bcc Fe, fcc Al and diamond Si.", "Our list of phases has no other structure of this formula, so none was compared.", "r²SCAN puts the magnetic metals Cr, Fe and Co too low in energy beside many of their compounds, so one that has been made can seem unstable, most of all where that element is among its competing phases. In our tests, the formation energies of CoSb, Co₂P, Zr₂Co, HfCo₂, FeGe, FeSi and Cr₃Si lay about 0.1 to 0.2 eV per atom above measured ones, but those of Pt's alloys with Cr or Fe (CrPt₃, FePt, FePt₃ and Fe₃Pt) lay about as far below.", "r²SCAN can give a metal moments that are too large, or that the real one lacks, and can choose the wrong order."], "structure": {"cell": {"a": 5.747, "c": 5.677}, "sites": [["Fe", "1a", 0, 0, 0], ["Fe", "1c", 0.5, 0.5, 0], ["Fe", "2e", 0, 0.5, 0.5], ["Fe", "2f", 0, 0.5, 0], ["Fe", "8r", 0.2523, 0.2523, 0.2458], ["Al", "1b", 0, 0, 0.5], ["Si", "1d", 0.5, 0.5, 0.5]], "relaxed_in": "r²SCAN", "before_relaxation": {"source": "a calculated one from the Alexandria database", "space_group": "P4/mmm", "cell": {"a": 5.661, "c": 5.758}, "sites": [["Fe", "1a", 0, 0, 0], ["Fe", "1c", 0.5, 0.5, 0], ["Fe", "2e", 0, 0.5, 0.5], ["Fe", "2f", 0, 0.5, 0], ["Fe", "8r", 0.2531, 0.2531, 0.2464], ["Al", "1b", 0, 0, 0.5], ["Si", "1d", 0.5, 0.5, 0.5]]}}, "values": {"formation_energy_eV_per_atom": -0.106, "energy_above_hull_meV_per_atom": 11, "cohesive_energy_eV_per_atom": 4.7, "band_gap_eV": 0.0, "states_at_fermi_level_per_eV_per_atom": 0.53, "unenhanced_sommerfeld_coefficient_mJ_per_K2_per_mol_of_atoms": 1.25, "density_g_per_cm3": 7.41, "volume_Å3_per_atom": 11.72, "magnetic_order": "ferromagnetic", "kind_of_order_is_decided_in_this_method": true, "net_moment_μB_per_formula_unit": 35.45, "dimensions_of_bonding": 3, "is_polar": false, "nearest_neighbours_Å": {"Fe–Fe": 2.45, "Fe–Si": 2.48, "Fe–Al": 2.51}, "neighbours": {"Fe1": "12 Fe (8 at 2.48 and 4 at 2.87 Å) and 2 Al at 2.84 Å", "Fe2": "12 Fe (8 at 2.45 and 4 at 2.87 Å) and 2 Si at 2.84 Å", "Fe3": "10 Fe (8 at 2.49 and 2 at 2.84 Å), 2 Al at 2.87 Å and 2 Si at 2.87 Å", "Fe4": "14 Fe (8 at 2.46, 2 at 2.84 and 4 at 2.87 Å)", "Fe5": "12 Fe at 2.45 to 2.90 Å, 1 Si at 2.48 Å and 1 Al at 2.51 Å", "Al": "14 Fe (8 at 2.51, 2 at 2.84 and 4 at 2.87 Å)", "Si": "14 Fe (8 at 2.48, 2 at 2.84 and 4 at 2.87 Å)"}, "lowest_mixture_of_other_formulas": [{"formula": "Fe5Al", "space_group": "C2/m", "share_of_atoms": 0.375, "formation_energy_eV_per_atom": -0.138, "structure_is_by_analogy": true}, {"formula": "Fe10Si", "space_group": "C2/m", "share_of_atoms": 0.344, "formation_energy_eV_per_atom": -0.097, "structure_is_by_analogy": true}, {"formula": "Fe8Si", "space_group": "C2/m", "share_of_atoms": 0.281, "formation_energy_eV_per_atom": -0.115, "structure_is_from": "our own calculations"}], "energy_above_that_mixture_meV_per_atom": 11}, "notes_on_the_results": {"notes": ["The relaxed crystal is itself among the listed phases, one from Alexandria."]}, "run_times": {"relaxation_and_ground_state": ["The learned potential PET-OMat, first guess at the structure, which DFT may not use (16 atoms): 12 s on 4 vCPUs (AMD EPYC).", "r²SCAN single point, 19 runs (16 atoms): from 17 s (180 k-points, light settings) to 43 s (180 k-points, spin-polarised, light settings) on 4 vCPUs (AMD EPYC), summing to 8.8 min.", "r²SCAN single point, 9 runs (spin-polarised): from 13 s (16 atoms, 180 k-points, light settings) to 34 s (16 atoms, 1,134 k-points) on 16 vCPUs (AMD EPYC), summing to 4.2 min.", "r²SCAN relaxation, 4 runs (16 atoms, spin-polarised): from 18 s (200 k-points, 5 steps) to 56 s (1,134 k-points, 4 steps) on 16 vCPUs (AMD EPYC), summing to 2.2 min.", "r²SCAN single point, 2 runs (16 atoms, 180 k-points, spin-polarised, light settings): 67 to 76 s each on 4 vCPUs (AMD EPYC).", "r²SCAN single point, 2 runs (32 atoms, 100 k-points, spin-polarised, light settings): 41 to 46 s each on 16 vCPUs (AMD EPYC).", "r²SCAN single point with band energies (16 atoms, 1,134 k-points, bands at 115 k-points, spin-polarised): 48 s on 16 vCPUs (AMD EPYC).", "Together these used 3.1 vCPU-hours."]}}